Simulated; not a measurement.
{"series": "Guests put into the same voids of amorphous WSi₂, in which only the guest changes", "guest": "Ta", "host": "amorphous WSi₂", "what": "One extra Ta atom, put in turn into each cell's roomiest void and the roomiest that lies 4.5 Å or more from that, and the lowest way that was found out of the place in which it comes to rest. That can be the site of a host atom, which it has pushed away. These are single hops, often uphill or with neighbours moving too, and not a path across the film.", "method": "Plane-wave PAW DFT in our DFT code, in neutral cells at the host's own lattice, with a Gaussian smearing of 0.1 eV and no vibrational terms. r²SCAN relaxed the atoms to about 0.025 eV/Å, and ran climbing-image elastic bands to 0.06, at the one k-point (¼, ¼, ¼) and without the program's default test that a top has only one unstable direction. Its energies are single points with a search for lower electronic states, on a shifted 2×2×2 mesh, with a smooth cutoff centred on 510 eV, and are extrapolated to no smearing. PBEsol and RPBE have the same structures, scaled to the host's volume in that functional, with no relaxation or search of their own, so a very low barrier can come out negative. They start from r²SCAN's state, or for a foreign guest from V to Ni afresh, with a moment on it.", "search": "The learned potential PET-MAD-S 1.6 let the guest fall, up to six times, to any lower state that it found within 2 Å or behind a barrier under 0.3 eV. It then pulled it in up to 16 directions until it rested in a well 2 Å or more away, and relaxed up to six of those paths. r²SCAN ran up to four of the lowest. From r²SCAN's start, another learned potential then made bands to up to 32 points around the guest, and r²SCAN ran up to three of the lowest. Where r²SCAN met a lower start, both searches proposed again from there, for up to six rounds in all. r²SCAN's lowest band from the last start that moves the guest 1.8 Å or more is given, with any that ends in a well preferred. In 3 of the voids a like guest's result pointed to a much lower path or site, so its path, or its whole structure with this guest in its place, was tried too, with more rounds from any lower start. ", "definitions": "The solution energy is the cell's with the guest, less the host's and that of an atom of the guest's element. Where the host relaxed to a lower state once the guest was taken out, that state is the reference (host_settled_by_eV). The barrier is the path's top over its start, and the top over the element is the sum of those two. Any settling of the glass along the path counts in its top and end. An element's reference is its crystal, relaxed in each functional: body-centred cubic Ta. A rate is (kT/h) exp(−barrier/kT), with that prefactor assumed, for a guest that is already at the start. It ignores the hop back, and so is no rate of diffusion. Neighbours lie within 0.45 Å of the sum of the two covalent radii. Charges and volumes are Bader's, and are null where the program warned of unstable basins at or beside the guest, and for Be, whose charges proved erratic. Moments are Hirshfeld's, and in a host that is otherwise no magnet a small one on the cell alone may be an artefact. atoms_near lists those within 3.6 Å of the guest, by their x, y and z from it in Å. band is at the one k-point, and gives each image's distance of the guest from its start in Å, and its energy in eV. Of the other bands, an unfinished one was usually stopped as too high, so its top is no saddle, and one to no well ends under 0.05 eV below its top. band's_warnings are the program's own codes. estimated_change_at_a_relaxed_volume_eV comes from the pressures and the bulk modulus, and isn't included in any value.", "lab_check": "This missed its check. It rests on three loose measurements of Cu's activation energy, with a mark of 25% on average. The last probably includes the energy of solution, and our mean top over the element is 58% under it. We found no value that we could use for amorphous Ta–N, Ta–Si–N, Ti–Si–N, W–N or a carbide. In 32 scored cases in metallic glasses the same barrier was on average 53% off, and too low in all. So these single hops' barriers and rates shouldn't be taken for those of long-range diffusion. No solution energy was checked.", "known_errors": "Sites differ, so in nitrides and carbides a case's mean solution energy has a standard error of about 0.24 eV (34% of its typical size), and its mean barrier one of 0.23 eV (18%). In other hosts those are 0.16 eV (26%) and 0.18 eV (16%). A missed path leaves a barrier too high, and a missed site leaves a solution energy too high and usually its barrier too low. A settling of the glass that no run exposed counts as binding, and leaves a solution energy too low. The later rounds of the search lowered the first round's top by over 0.1 eV in 161 of 791 voids. In 5% of hops the motion across the top is chiefly the host's, so the barrier of the guest's own step may differ. In 15 cases, a search twice as hard from another seed moved 90 solution energies by a mean of 0.24 eV (31% of their mean size): 22 down and 14 up by over 0.1 eV, and at worst by 2.0. It moved 88 barriers by a mean of 0.29 eV (22% of their mean size): 22 down and 24 up by over 0.1 eV, and at worst by 2.5. It moved those 15 cases' mean barriers by a mean of 0.16 eV (12% of their mean size). Going from the one k-point to the mesh moved 1309 barriers of voids and vacancies by a mean of 0.05 eV (5% of their mean size), and a 3×3×3 mesh then moved 16 voids' barriers by a mean of 0.02 eV (1% of their mean size). VASP's r²SCAN, on the same structures, differed from 23 barriers by a mean of 0.005 eV (0.5% of their mean size). The test of a top's order left 13 voids' barriers unchanged, 12 of them in metallic glasses. Three more, in trial cells of nitrides, gave no comparison, as the repeat found a lower start. No larger cell was tried.", "the_host": {"cells": "3 periodic cells with no surface, chosen from four or five for a low energy and no strong Bragg peak, though so small a cell can be partly ordered or demixed. Learned potentials quenched them from the melt (NEP89, under 1 GPa, at about 2 and 10 K/ps). The learned PET-MAD-S 1.6 annealed each briefly and kept whichever of 580 or more local disturbances, swaps of unlike atoms among them, lowered it, and r²SCAN relaxed it to about zero stress. Such a glass can still settle further, and a deposited film can be more porous, less pure or crystalline.", "atoms_in_a_cell": {"Si": 72, "W": 36}, "in_r²SCAN_without_spin": {"density_g_cm3": 9.02, "one_cell's_rough_bulk_modulus_GPa": 180, "states_at_the_Fermi_level_per_eV_and_atom": 0.32, "mean_Bader_charges_e": {"Si": -0.1, "W": 0.2}}}, "over_the_voids": {"solution_energy_eV": {"count": 6, "mean": {"r²SCAN": -0.6, "PBEsol": -0.7, "RPBE": -0.58}, "r²SCAN's_range": [-1.05, -0.14], "r²SCAN's_standard_error": 0.15, "methods'_agreement_beyond_0.05_eV": {"on_each_member's_sign": {"agree": 6, "disagree": 0}, "on_each_pair's_order": {"agree": 13, "disagree": 1, "too_close_to_tell": 1}}}, "barrier_eV": {"count": 6, "mean": {"r²SCAN": 1.59, "PBEsol": 1.58, "RPBE": 1.47}, "r²SCAN's_range": [1.1, 1.99], "r²SCAN's_standard_error": 0.13, "methods'_agreement_beyond_0.05_eV": {"on_each_member's_sign": {"agree": 6, "disagree": 0}, "on_each_pair's_order": {"agree": 10, "disagree": 1, "too_close_to_tell": 4}}}, "top_over_the_element_eV": {"count": 6, "mean": {"r²SCAN": 0.99, "PBEsol": 0.88, "RPBE": 0.89}, "r²SCAN's_range": [0.48, 1.59], "r²SCAN's_standard_error": 0.17, "methods'_agreement_beyond_0.05_eV": {"on_each_member's_sign": {"agree": 6, "disagree": 0}, "on_each_pair's_order": {"agree": 13, "disagree": 0, "too_close_to_tell": 2}}}}, "voids": [{"cell": 1, "solution_energy_eV": {"r²SCAN": -0.77, "PBEsol": -0.86, "RPBE": -0.7}, "barrier_eV": {"r²SCAN": 1.77, "PBEsol": 2.0, "RPBE": 1.76}, "top_over_the_element_eV": {"r²SCAN": 1.01, "PBEsol": 1.13, "RPBE": 1.06}, "end_over_start_eV": {"r²SCAN": 1.61, "PBEsol": 1.98, "RPBE": 1.68}, "log10_of_the_hop's_rate_per_s": {"100 °C": {"r²SCAN": -11.1, "PBEsol": -14.1, "RPBE": -10.9, "spread": 3.2}, "400 °C": {"r²SCAN": -0.1, "PBEsol": -1.8, "RPBE": 0.0, "spread": 1.8}}, "in_r²SCAN": {"start's_distance_from_the_void_Å": 0.5, "at_the_start": {"neighbours": {"Si": {"count": 9, "shortest_Å": 2.5, "mean_Å": 2.72}, "W": {"count": 6, "shortest_Å": 3.01, "mean_Å": 3.27}}, "charge_e": 1.03, "volume_Å³": 14.0, "moment_μB": 0.0, "atoms_near": "Si -2.14 -1.17 0.57; Si 1.71 -1.11 1.48; Si -1.80 0.27 -1.74; Si 0.83 -2.40 -0.72; Si 1.03 2.47 -0.40; Si -0.07 1.88 2.06; Si 1.37 0.36 -2.41; Si -0.89 -0.37 2.66; W 2.39 1.22 1.36; Si -1.31 2.87 0.00; W -2.54 1.27 1.54; W 2.99 -0.85 -0.87; W -0.28 -2.63 2.11; W -1.62 -2.20 -2.00; W -0.48 2.27 -2.49"}, "host_atoms_displaced_over_1_Å_at_the_start": {}, "rise_in_the_cell's_pressure_on_insertion_GPa": 1.1, "estimated_change_at_a_relaxed_volume_eV": {"solution_energy": -0.03, "barrier": -0.12}, "at_the_top": {"neighbours": {"Si": {"count": 6, "shortest_Å": 2.36, "mean_Å": 2.62}, "W": {"count": 4, "shortest_Å": 2.7, "mean_Å": 2.9}}, "charge_e": 0.81, "volume_Å³": 14.8, "moment_μB": 0.0, "atoms_near": "Si 1.62 1.34 -1.07; Si 0.77 -1.99 1.31; Si -2.12 1.25 0.54; Si 0.22 -0.40 -2.49; W -1.74 -2.05 -0.25; Si 1.89 -1.89 -1.08; Si -1.87 -0.63 2.12; W 2.78 -0.29 0.80; W -0.55 2.79 -0.76; W -2.05 0.64 -2.14; Si 1.46 -0.37 3.03; Si 0.94 3.04 1.18"}, "moving_most_across_the_top": "the guest", "at_the_end": {"neighbours": {"Si": {"count": 6, "shortest_Å": 2.4, "mean_Å": 2.58}, "W": {"count": 5, "shortest_Å": 2.63, "mean_Å": 2.98}}, "charge_e": 0.82, "volume_Å³": 14.5, "moment_μB": 0.0}, "jump_Å": 1.99, "neighbours_left_behind": 8, "other_atoms_that_moved_over_1_Å": [], "band": [[0.0, 0.0], [0.0, 0.32], [0.1, 0.22], [0.4, 0.83], [0.9, 1.38], [1.4, 1.57], [1.8, 1.69], [2.0, 1.66], [2.0, 1.69], [2.0, 1.57], [2.0, 1.55]], "other_bands'_tops_eV": ["1.94", "1.98", "2.18", "2.41 (unfinished)", "2.41 (unfinished)", "2.59 (unfinished)", "2.63 (unfinished)"], "moved_with_spin": false, "rise_in_the_cell's_pressure_from_start_to_top_GPa": 1.25}}, {"cell": 1, "solution_energy_eV": {"r²SCAN": -0.14, "PBEsol": -0.2, "RPBE": -0.17}, "barrier_eV": {"r²SCAN": 1.46, "PBEsol": 1.31, "RPBE": 1.26}, "top_over_the_element_eV": {"r²SCAN": 1.31, "PBEsol": 1.11, "RPBE": 1.09}, "end_over_start_eV": {"r²SCAN": 0.91, "PBEsol": 0.59, "RPBE": 0.71}, "log10_of_the_hop's_rate_per_s": {"100 °C": {"r²SCAN": -6.8, "PBEsol": -4.9, "RPBE": -4.1, "spread": 2.7}, "400 °C": {"r²SCAN": 2.2, "PBEsol": 3.3, "RPBE": 3.7, "spread": 1.5}}, "host_settled_by_eV": {"r²SCAN": 0.22}, "in_r²SCAN": {"start's_distance_from_the_void_Å": 1.7, "at_the_start": {"neighbours": {"Si": {"count": 8, "shortest_Å": 2.46, "mean_Å": 2.65}, "W": {"count": 4, "shortest_Å": 2.89, "mean_Å": 3.15}}, "charge_e": 0.91, "volume_Å³": 14.4, "moment_μB": 0.0, "atoms_near": "Si -0.02 1.20 -2.15; Si -1.98 1.30 0.85; Si 1.93 -0.84 1.45; Si -0.63 -2.50 0.16; Si -0.06 -1.33 -2.24; Si 2.65 -0.26 -0.86; Si 0.35 2.68 0.84; Si -1.48 -0.88 2.30; W 0.40 0.89 2.72; W -2.88 -0.91 0.12; W 1.71 -2.55 -0.78; W -1.59 2.93 -1.10"}, "host_atoms_displaced_over_1_Å_at_the_start": {"Si": 3}, "rise_in_the_cell's_pressure_on_insertion_GPa": 1.66, "estimated_change_at_a_relaxed_volume_eV": {"solution_energy": -0.16, "barrier": -0.05}, "at_the_top": {"neighbours": {"Si": {"count": 8, "shortest_Å": 2.49, "mean_Å": 2.79}, "W": {"count": 3, "shortest_Å": 2.78, "mean_Å": 2.97}}, "charge_e": null, "moment_μB": 0.0, "atoms_near": "Si 0.08 -2.18 1.21; Si 0.56 2.26 -0.94; Si 0.81 -1.22 -2.16; Si -1.16 2.03 1.49; W -2.62 0.02 0.94; Si -2.13 -1.11 -1.41; Si 2.84 0.57 -0.17; W 2.22 -1.87 0.11; Si 2.18 0.01 2.13; Si -1.07 -0.12 3.00; W -0.46 -3.04 -1.01"}, "moving_most_across_the_top": "the guest", "at_the_end": {"neighbours": {"Si": {"count": 7, "shortest_Å": 2.36, "mean_Å": 2.61}, "W": {"count": 5, "shortest_Å": 2.82, "mean_Å": 2.95}}, "charge_e": 0.85, "volume_Å³": 13.6, "moment_μB": 0.0}, "jump_Å": 2.48, "neighbours_left_behind": 7, "other_atoms_that_moved_over_1_Å": ["Si 1.2"], "band": [[0.0, 0.0], [0.4, 0.66], [1.3, 1.46], [1.7, 0.99], [2.0, 1.38], [2.3, 1.21], [2.5, 0.83]], "other_bands'_tops_eV": ["1.61", "1.86", "1.84 (unfinished)", "1.85 (unfinished)", "1.90 (unfinished)", "2.06 (unfinished)"], "moved_with_spin": false, "rise_in_the_cell's_pressure_from_start_to_top_GPa": 0.36}}, {"cell": 2, "doubts": ["Some of these results are doubtful; see the notes after them."], "solution_energy_eV": {"r²SCAN": -1.05, "PBEsol": -1.09, "RPBE": -0.91}, "barrier_eV": {"r²SCAN": 1.8, "PBEsol": 1.8, "RPBE": 1.64}, "top_over_the_element_eV": {"r²SCAN": 0.75, "PBEsol": 0.71, "RPBE": 0.73}, "end_over_start_eV": {"r²SCAN": 1.62, "PBEsol": 1.61, "RPBE": 1.48}, "log10_of_the_hop's_rate_per_s": {"100 °C": {"r²SCAN": -11.4, "PBEsol": -11.4, "RPBE": -9.3, "spread": 2.1}, "400 °C": {"r²SCAN": -0.3, "PBEsol": -0.3, "RPBE": 0.9, "spread": 1.2}}, "host_settled_by_eV": {"r²SCAN": 0.11}, "in_r²SCAN": {"start's_distance_from_the_void_Å": 0.4, "at_the_start": {"neighbours": {"Si": {"count": 8, "shortest_Å": 2.49, "mean_Å": 2.69}, "W": {"count": 5, "shortest_Å": 2.88, "mean_Å": 3.17}}, "charge_e": 0.96, "volume_Å³": 14.2, "moment_μB": 0.0, "atoms_near": "Si -2.47 -0.28 -0.07; Si 0.27 -0.57 -2.48; Si 0.85 1.94 -1.50; Si -0.85 -2.01 1.49; Si 0.60 1.66 1.97; Si 0.44 -2.48 -0.89; Si 2.27 -1.41 0.29; W 2.61 1.17 0.33; W -1.55 0.24 2.57; W 1.31 -0.89 2.61; Si -2.19 2.05 1.04; W -1.99 0.55 -2.62; W -1.39 3.13 -0.98"}, "host_atoms_displaced_over_1_Å_at_the_start": {"Si": 2}, "rise_in_the_cell's_pressure_on_insertion_GPa": 0.95, "estimated_change_at_a_relaxed_volume_eV": {"solution_energy": -0.01, "barrier": -0.03}, "at_the_top": {"neighbours": {"Si": {"count": 7, "shortest_Å": 2.46, "mean_Å": 2.52}, "W": {"count": 4, "shortest_Å": 2.77, "mean_Å": 2.99}}, "charge_e": 0.77, "volume_Å³": 13.9, "moment_μB": 0.0, "atoms_near": "Si -1.51 -1.95 -0.02; Si 1.22 1.40 -1.63; Si -1.59 1.53 1.20; Si 2.09 -1.34 0.39; Si 2.02 0.92 1.20; Si -0.08 0.01 2.56; Si -2.43 0.31 -0.87; W -0.55 -0.51 -2.67; W 0.17 -2.42 1.73; W -1.16 2.38 -1.57; W 0.76 -2.80 -1.13"}, "moving_most_across_the_top": "Si, 5.1 Å from the guest", "at_the_end": {"neighbours": {"Si": {"count": 7, "shortest_Å": 2.47, "mean_Å": 2.52}, "W": {"count": 4, "shortest_Å": 2.76, "mean_Å": 2.99}}, "charge_e": 0.77, "volume_Å³": 13.9, "moment_μB": 0.0}, "jump_Å": 2.19, "neighbours_left_behind": 7, "other_atoms_that_moved_over_1_Å": ["Si 1.3"], "band": [[0.0, 0.0], [0.1, 0.14], [0.5, 0.23], [0.7, 0.22], [1.1, 0.28], [1.1, 0.28], [1.1, 0.29], [1.6, 0.86], [2.0, 1.59], [2.2, 1.77], [2.2, 1.54]], "other_bands'_tops_eV": ["1.99", "2.08", "2.08", "1.56 (to no well)", "1.56 (to no well)", "2.50 (unfinished)", "2.83 (unfinished)", "3.03 (unfinished)"], "moved_with_spin": false, "rise_in_the_cell's_pressure_from_start_to_top_GPa": 0.52}, "notes_on_the_results": {"doubts": ["The motion across the top is chiefly that of other atoms, so the barrier of the hopping atom's own step may differ."]}}, {"cell": 2, "solution_energy_eV": {"r²SCAN": -0.95, "PBEsol": -1.12, "RPBE": -0.89}, "barrier_eV": {"r²SCAN": 1.43, "PBEsol": 1.23, "RPBE": 1.19}, "top_over_the_element_eV": {"r²SCAN": 0.48, "PBEsol": 0.11, "RPBE": 0.3}, "end_over_start_eV": {"r²SCAN": 1.23, "PBEsol": 1.12, "RPBE": 1.06}, "log10_of_the_hop's_rate_per_s": {"100 °C": {"r²SCAN": -6.4, "PBEsol": -3.7, "RPBE": -3.2, "spread": 3.2}, "400 °C": {"r²SCAN": 2.5, "PBEsol": 3.9, "RPBE": 4.2, "spread": 1.7}}, "host_settled_by_eV": {"r²SCAN": 0.26}, "in_r²SCAN": {"start's_distance_from_the_void_Å": 0.4, "at_the_start": {"neighbours": {"Si": {"count": 8, "shortest_Å": 2.59, "mean_Å": 2.69}, "W": {"count": 6, "shortest_Å": 3.06, "mean_Å": 3.32}}, "charge_e": 1.01, "volume_Å³": 14.7, "moment_μB": 0.0, "atoms_near": "Si 2.40 0.39 0.87; Si 0.99 -1.22 -2.06; Si 1.09 2.35 -0.03; Si -2.23 0.98 -0.96; Si -0.90 -2.38 -0.63; Si 1.13 -1.77 1.58; Si -0.68 0.10 2.60; W -1.43 -0.80 -2.59; Si -1.58 -2.03 1.86; W 2.54 1.03 -1.70; W -0.39 2.58 -2.01; W 1.01 1.82 2.56; W -3.16 -1.10 0.09"}, "host_atoms_displaced_over_1_Å_at_the_start": {"Si": 8, "W": 1}, "rise_in_the_cell's_pressure_on_insertion_GPa": 0.57, "estimated_change_at_a_relaxed_volume_eV": {"solution_energy": -0.02, "barrier": 0.0}, "at_the_top": {"neighbours": {"Si": {"count": 6, "shortest_Å": 2.56, "mean_Å": 2.74}, "W": {"count": 5, "shortest_Å": 2.57, "mean_Å": 3.13}}, "charge_e": 0.97, "volume_Å³": 16.0, "moment_μB": 0.0, "atoms_near": "Si -2.33 1.04 0.21; W -1.75 -1.26 -1.40; Si 0.63 -2.35 -0.98; Si -0.68 0.92 -2.41; Si -1.14 -2.28 0.98; W 2.61 1.26 -0.03; Si 2.57 -1.20 0.64; W -0.46 2.85 -0.53; Si 0.85 2.36 1.58; Si 1.80 0.78 -2.70; Si 2.39 0.73 2.49; Si 2.62 -1.41 -1.89; W -3.12 -0.90 1.50"}, "moving_most_across_the_top": "the guest", "at_the_end": {"neighbours": {"Si": {"count": 8, "shortest_Å": 2.52, "mean_Å": 2.84}, "W": {"count": 3, "shortest_Å": 2.65, "mean_Å": 2.69}}, "charge_e": 0.88, "volume_Å³": 15.7, "moment_μB": 0.0}, "jump_Å": 2.05, "neighbours_left_behind": 7, "other_atoms_that_moved_over_1_Å": ["Si 1.4", "Si 1.2"], "band": [[0.0, 0.0], [0.0, 0.33], [0.1, 0.46], [0.5, 0.93], [0.9, 1.16], [1.6, 1.37], [2.0, 1.24]], "other_bands'_tops_eV": ["1.40", "1.66 (unfinished)", "2.33 (unfinished)", "2.59 (unfinished)", "2.76 (unfinished)"], "moved_with_spin": false, "rise_in_the_cell's_pressure_from_start_to_top_GPa": -0.03}}, {"cell": 3, "solution_energy_eV": {"r²SCAN": -0.4, "PBEsol": -0.4, "RPBE": -0.43}, "barrier_eV": {"r²SCAN": 1.99, "PBEsol": 1.88, "RPBE": 1.88}, "top_over_the_element_eV": {"r²SCAN": 1.59, "PBEsol": 1.49, "RPBE": 1.45}, "end_over_start_eV": {"r²SCAN": 1.91, "PBEsol": 1.87, "RPBE": 1.82}, "log10_of_the_hop's_rate_per_s": {"100 °C": {"r²SCAN": -14.1, "PBEsol": -12.6, "RPBE": -12.6, "spread": 1.5}, "400 °C": {"r²SCAN": -1.8, "PBEsol": -1.0, "RPBE": -1.0, "spread": 0.8}}, "in_r²SCAN": {"start's_distance_from_the_void_Å": 0.2, "at_the_start": {"neighbours": {"Si": {"count": 9, "shortest_Å": 2.45, "mean_Å": 2.69}, "W": {"count": 4, "shortest_Å": 2.79, "mean_Å": 3.0}}, "charge_e": null, "moment_μB": 0.0, "atoms_near": "Si -1.92 0.84 -1.26; Si 1.82 -1.28 -1.26; Si 1.64 1.97 -0.15; Si -1.45 0.42 2.09; Si 1.38 -1.68 1.43; Si -1.40 2.27 0.63; W 0.98 1.05 2.39; W -0.11 -2.78 -0.36; Si 0.55 1.39 -2.42; Si -2.11 -1.54 -1.28; Si -1.82 -1.88 1.32; W -0.07 -1.06 -2.95; W 3.23 -0.12 0.53"}, "host_atoms_displaced_over_1_Å_at_the_start": {"Si": 1}, "rise_in_the_cell's_pressure_on_insertion_GPa": 2.36, "estimated_change_at_a_relaxed_volume_eV": {"solution_energy": -0.16, "barrier": 0.0}, "at_the_top": {"neighbours": {"Si": {"count": 9, "shortest_Å": 2.52, "mean_Å": 2.78}, "W": {"count": 4, "shortest_Å": 2.61, "mean_Å": 3.22}}, "charge_e": 0.86, "volume_Å³": 14.9, "moment_μB": 0.0, "atoms_near": "Si -2.07 0.39 -1.39; Si 2.06 0.42 1.42; Si 1.98 0.91 -1.34; Si -2.32 -0.48 1.02; Si -0.96 1.34 2.00; W -0.11 -2.61 0.01; Si -0.80 -1.54 -2.33; Si 0.12 -1.74 2.43; Si 1.53 -1.27 -2.43; W 0.21 0.82 -3.09; Si -1.44 2.62 -1.15; W 3.19 -1.06 -0.41"}, "moving_most_across_the_top": "the guest", "at_the_end": {"neighbours": {"Si": {"count": 7, "shortest_Å": 2.52, "mean_Å": 2.65}, "W": {"count": 4, "shortest_Å": 2.65, "mean_Å": 3.22}}, "charge_e": null, "moment_μB": 0.0}, "jump_Å": 2.05, "neighbours_left_behind": 6, "other_atoms_that_moved_over_1_Å": ["W 2.0", "Si 1.3", "Si 1.2"], "band": [[0.0, 0.0], [0.1, 0.12], [0.3, 0.43], [0.5, 1.04], [1.3, 1.53], [1.9, 1.88], [2.0, 1.76]], "other_bands'_tops_eV": ["1.94", "3.10", "2.11 (unfinished)", "2.37 (unfinished)", "2.52 (unfinished)"], "moved_with_spin": false, "rise_in_the_cell's_pressure_from_start_to_top_GPa": -0.01}}, {"cell": 3, "took_the_site_of_a_host_atom": "Si", "solution_energy_eV": {"r²SCAN": -0.31, "PBEsol": -0.56, "RPBE": -0.38}, "barrier_eV": {"r²SCAN": 1.1, "PBEsol": 1.28, "RPBE": 1.11}, "top_over_the_element_eV": {"r²SCAN": 0.8, "PBEsol": 0.72, "RPBE": 0.73}, "end_over_start_eV": {"r²SCAN": 0.72, "PBEsol": 0.74, "RPBE": 0.69}, "log10_of_the_hop's_rate_per_s": {"100 °C": {"r²SCAN": -2.0, "PBEsol": -4.3, "RPBE": -2.2, "spread": 2.3}, "400 °C": {"r²SCAN": 4.9, "PBEsol": 3.6, "RPBE": 4.8, "spread": 1.3}}, "in_r²SCAN": {"start's_distance_from_the_void_Å": 2.7, "at_the_start": {"neighbours": {"Si": {"count": 9, "shortest_Å": 2.52, "mean_Å": 2.81}, "W": {"count": 5, "shortest_Å": 2.86, "mean_Å": 3.14}}, "charge_e": 1.05, "volume_Å³": 14.4, "moment_μB": 0.0, "atoms_near": "Si 1.17 -2.07 -0.83; Si 0.54 -0.40 -2.62; Si 2.65 0.48 -0.50; Si -1.65 -2.16 -0.56; Si -1.20 -1.68 1.86; Si 0.21 2.68 -0.70; W -0.38 0.88 2.70; Si 2.04 0.90 1.88; W -2.76 0.24 0.96; Si -2.25 1.80 -0.90; W -1.95 -0.37 -2.28; Si 1.06 -1.34 2.52; W 1.62 1.74 -2.39; Si 0.53 3.04 1.62; W 3.03 -1.54 0.89; Si -1.89 2.62 1.48"}, "host_atoms_displaced_over_1_Å_at_the_start": {"Si": 3}, "rise_in_the_cell's_pressure_on_insertion_GPa": 1.21, "estimated_change_at_a_relaxed_volume_eV": {"solution_energy": -0.04, "barrier": -0.06}, "at_the_top": {"neighbours": {"Si": {"count": 6, "shortest_Å": 2.49, "mean_Å": 2.68}, "W": {"count": 6, "shortest_Å": 2.72, "mean_Å": 3.06}}, "charge_e": null, "moment_μB": 0.0, "atoms_near": "Si 0.50 0.22 -2.43; Si 1.53 -2.02 -0.12; Si -0.55 0.73 2.42; Si 2.17 1.41 -0.04; Si -2.55 -0.88 -0.12; W -0.67 -2.27 -1.35; W -1.33 1.97 -1.62; W -1.40 -1.67 1.87; W 0.25 2.71 0.98; Si 1.91 1.01 2.33; Si -2.01 -0.36 -2.55; W 2.96 -0.40 -1.46; Si 0.96 2.99 -1.46"}, "moving_most_across_the_top": "Si, 2.5 Å from the guest", "at_the_end": {"neighbours": {"Si": {"count": 6, "shortest_Å": 2.48, "mean_Å": 2.68}, "W": {"count": 6, "shortest_Å": 2.69, "mean_Å": 3.01}}, "charge_e": 0.96, "volume_Å³": 13.7, "moment_μB": 0.0}, "jump_Å": 2.72, "neighbours_left_behind": 7, "other_atoms_that_moved_over_1_Å": ["Si 2.5", "Si 1.9"], "band": [[0.0, 0.0], [0.1, 0.16], [0.6, 0.2], [1.4, 0.85], [2.2, 0.85], [2.5, 1.01], [2.7, 0.62]], "other_bands'_tops_eV": ["1.03", "2.67 (unfinished)", "3.62 (unfinished)"], "moved_with_spin": false, "rise_in_the_cell's_pressure_from_start_to_top_GPa": 0.69}}], "run_times": ["a search for paths on the learned potential PET-MAD-S 1.6 (109 atoms): 2,554 s on 16 vCPUs (AMD EPYC).", "r²SCAN relaxations and elastic bands in our DFT code, for a guest in a void, 18 runs (109 atoms): 706 to 3,738 s each on 16 vCPUs (AMD EPYC 9755, AMD EPYC 9R45, Intel Xeon, Intel Xeon Platinum 8375C).", "searches for saddles and their ends with a learned potential, and not DFT, 10 runs (109 atoms): 63 to 156 s each on one shared H100.", "a search for paths on the learned potential PET-MAD-S 1.6, 5 runs (109 atoms): 1,467 to 2,094 s each on 4 vCPUs (AMD EPYC).", "r²SCAN relaxations and elastic bands in our DFT code, for a guest in a void, 7 runs (109 atoms): 29 to 97 s each on one H100.", "searches for lower electronic states, and single points in r²SCAN, PBEsol and RPBE, in our DFT code, 5 runs (108 to 109 atoms): 27 to 103 s each on one H100.", "searches for lower electronic states, and single points in r²SCAN, PBEsol and RPBE, in our DFT code, 5 runs (108 to 109 atoms): 827 to 4,803 s each on 16 vCPUs (AMD EPYC, AMD EPYC 9755, Intel Xeon).", "r²SCAN relaxation of an element's crystal in our DFT code (1 atoms): 11 s on 8 vCPUs (AMD EPYC).", "PBEsol relaxation of an element's crystal in our DFT code (1 atoms): 8 s on 8 vCPUs (AMD EPYC).", "RPBE relaxation of an element's crystal in our DFT code (1 atoms): 9 s on 8 vCPUs (AMD EPYC).", "searches for lower electronic states, and single points in r²SCAN, PBEsol and RPBE, in our DFT code, 2 runs (108 atoms): 21 to 27 s each on one H200."]}